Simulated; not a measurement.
{"formula": "HfCo2", "space_group": "Fd-3m", "property": "surface energy and work function", "of": {"face": "(1 1 1)", "terminations": ["Hf, with Co at 0.50 Å beneath it as cut", "3 Co, with Hf at 1.49 Å beneath it as cut"]}, "method": {"name": "r²SCAN on a slab", "program": "dft", "known_error": "In our r²SCAN tests on four faces of Fe and Ni, work functions were 0.25 to 1.0 eV too low, and Fe's mean surface energy matched measurement; other magnets' are untested."}, "notes": ["The slab was started in the crystal's magnetic order, and no other was tried at the face.", "The surface stress is rough: in our test on one face of a metal, it went from 0.8 to 1.9 N/m with the mesh and the thickness.", "The moments are sizes, for each element's outermost atoms, however deep those lie. Each is within a sphere whose radius is about 0.4 of its atom's shortest bond, so a change in that bond at the face changes the value by that alone.", "The cut breaks 43.8 Hf–Co (2.86 Å), 14.6 Co–Co (2.44 Å) and 4.9 Hf–Hf (2.98 Å) bonds per nm², for the two new faces together.", "The slab's two sides differ, so its energy and stress are their means, and any pair of numbers is in the order of the terminations.", "The slab is bare and stoichiometric. A learned potential (PET-OMat) chose its cut and starting positions, from which r²SCAN relaxed it, with its middle held. A reconstruction may have been missed, and no other thickness was tried.", "The values leave out spin–orbit coupling.", "The remaining notes are on the crystal's structure and ground state.", "r²SCAN puts the magnetic metals Cr, Fe and Co too low in energy beside many of their compounds, so one that has been made can seem unstable, most of all where that element is among its competing phases.", "r²SCAN can give a metal moments that are too large, or that the real one lacks, and can choose the wrong order."], "caution": "The crystal's structure or ground state is in some doubt; see the notes after the results.", "values": {"mean_surface_energy_J_per_m2": 2.7, "work_function_eV": [3.91, 4.83], "mean_tensile_surface_stress_averaged_over_directions_N_per_m": 1.6, "outer_atoms_move_out_from_slab_middle_A": [{"Hf": -0.08}, {"Co": -0.12}], "moment_within_spheres_of_topmost_atoms_μB": [{"Co": 1.53}, {"Co": 1.59}], "their_moment_within_spheres_in_the_crystal_μB": [{"Co": 1.34}, {"Co": 1.34}]}, "structure": {"origin_choice": 2, "cell": {"a": 6.89}, "sites": [["Hf", "8a", 0.125, 0.125, 0.125], ["Co", "16d", 0.5, 0.5, 0.5]], "relaxed_in": "r²SCAN", "starting_structure": "a measured one from the Crystallography Open Database", "slab": {"atoms": 18, "thickness_A": 11.9, "surface_cell": {"a": 4.87, "b": 4.87, "gamma": 120.0}}}, "ground_state": {"method": "r²SCAN", "program": "dft", "energy_above_hull_meV_per_atom": 22, "magnetic_order": "ferromagnetic"}, "notes_on_the_results": {"notes": ["Another cut of this face gives 2.67 J/m², as the mean of its two sides.", "The remaining notes are on the crystal's structure and ground state.", "Learned potentials relaxed some other structures of this formula and put them higher, and DFT didn't calculate them, so one may still be lower."]}, "run_times": {"this_property": ["The learned potential PET-OMat, first guess at the structure, which DFT may not use (6 atoms): 12 s on 4 vCPUs (AMD EPYC).", "The learned potential PET-OMat, screening and relaxations of candidate slabs, 4 runs (at most 96 atoms): from 35 s (1 face) to 2.2 min (7 faces) on 16 vCPUs, summing to 4.1 min.", "r²SCAN relaxation in a fixed cell, 7 runs (spin-polarised, cell with vacuum): from 67 s (18 atoms, 64 k-points, 5 steps) to 22 min (60 atoms, 24 k-points, 9 steps) on 16 vCPUs (AMD EPYC), summing to 61 min.", "r²SCAN single point, 9 runs (spin-polarised): from 76 s (12 atoms, 1,216 k-points) to 7.0 min (36 atoms, 84 k-points, cell with vacuum) on 16 vCPUs (AMD EPYC), summing to 32 min.", "r²SCAN single point, 3 runs (6 atoms, spin-polarised): from 2.0 min (2,448 k-points) to 5.8 min (2,592 k-points) on 4 vCPUs (AMD EPYC), summing to 10 min.", "r²SCAN single point (60 atoms, 48 k-points, spin-polarised, cell with vacuum): 8.1 min on 32 vCPUs (AMD EPYC).", "Together these used 31 vCPU-hours.", "These runs were for 7 cuts of its faces together."]}}